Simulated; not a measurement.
{"reaction": "ZnCl(OH) → Zn(OH) + Cl", "what": "Loss of Cl from chloro(hydroxo)zinc as a radical, in the gas", "ligands": {"OH": "hydroxo"}, "about": "Each species is calculated as one uncharged molecule in vacuum, in its lowest form found, whatever its form in a real solid, liquid or vapour. Molecules are chosen to fill series, and some have never been made.", "series": ["Loss of X from Zn(OH)X as a radical, in the gas", "Loss of Cl from ZnClZ as a radical, in the gas"], "method": {"program": "The DFT code, in Gaussian basis sets, with all electrons and scalar relativity (X2C).", "structures": "Shapes, conformers and spins were searched with the learned potential OrbMol-v2. The lowest few of each spin were then relaxed in PBE0-D3(BJ), which also gave the harmonic vibrations. That used x2c-TZVPPall on C and H, and the energies' basis on other atoms.", "energies": "Single points on those structures, each with a search for lower electronic states, in x2c-TZVPPall (quadruple zeta from K on) with added diffuse functions, and with no counterpoise correction. Open shells are unrestricted, and so is a singlet where that lowers it. Each species has the spin that is lowest in ωB97M-V, which is the main method. ωB97M(2) is a double hybrid.", "CCSD(T)": "On restricted Hartree–Fock orbitals, in x2c-TZVPPall, plus MP2's change on going to x2c-QZVPPall with added diffuse functions. Hf to Hg instead have cc-pwCVTZ-PP and cc-pwCVQZ-PP, with core potentials. The valence is correlated, with any shells just under it, and the rest is frozen. It isn't extrapolated to a complete basis.", "thermal_terms": "An ideal gas at 1 bar, of rigid rotors with PBE0-D3(BJ)'s unscaled harmonic vibrations. The entropy of modes under about 100 cm⁻¹ is damped by Grimme's formula. Only one conformer counts, so entropies and free energies of floppy molecules are rough. All the methods share these terms, and the spin–orbit shift.", "charges_and_bond_orders": "Intrinsic charges and spin populations come from the DFT code's own form of intrinsic atomic orbitals, and bond orders are Wiberg–Mayer indices in similar orbitals.", "spin_orbit_coupling": "Only degenerate radicals' first-order lowering is counted, from their PBE0 orbitals, or for a free atom from the DFT code's built-in PBE atom."}, "check_against_measurements": "On 36 measured main-group bond enthalpies (nearly all to H, halogens or alkyls, and none of them to Ga or In), ωB97M-V is off by a mean of 10 kJ/mol (3.1%), and passes the marks that were set beforehand. Its changes between like molecules are 18% off, and 40 of the 40 clear ones have the right sign. The other methods' mean errors are PBE0-D3(BJ) 4.7% on 39, r²SCAN-D4 5.4% on 39, ωB97M(2) 3.3%, CCSD(T) 3.3% on 38. Cases that the two ωB97M functionals were probably fitted to don't count for those.", "check_of_the_search": "Of 139 random reactions that were searched again, with 2.5 times the effort and other random starts, 0 of 263 species and 2 of 32 saddles came out over 4 kJ/mol lower. The largest fall in a barrier was 41 kJ/mol (13%). The reaction enthalpies moved by a mean of 0.1 kJ/mol (0.04%). That leaves out 1 whose repeat hadn't ended.", "products_less_reactants": {"enthalpy_at_298_K_kJ_per_mol": {"ωB97M-V": 439.5, "PBE0-D3(BJ)": 431.0, "r²SCAN-D4": 434.2, "ωB97M(2)": 435.8, "CCSD(T)": 439.7}, "agreement": "The 5 values agree on its sign. They span 9 kJ/mol, or 2% of ωB97M-V's.", "its_parts_kJ_per_mol": {"ωB97M-V electronic energy": 446.4, "spin–orbit shift": -3.7, "PBE0-D3(BJ) zero-point energy": -5.6, "heating to 298 K": 2.3}, "PBE0-D3(BJ)_entropy_at_298_K_J_per_mol_K": 129, "ωB97M-V_Gibbs_energy_at_1_bar_kJ_per_mol": {"298 K": 401, "500 K": 374, "700 K": 348}, "D3(BJ)_dispersion's_part_of_PBE0's_value_kJ_per_mol": 2.9}, "the_broken_bond_in_PBE0-D3(BJ)": {"ligand": "Cl", "distances_Å": {"Zn–Cl": 2.065}, "bond_order": 0.52, "relaxed_force_constant_N_per_m": 271, "ligand's_intrinsic_charge_e": -0.67, "ligand's_Bader_charge_e": -0.56, "electronic_energy_to_part_the_unrelaxed_fragments_kJ_per_mol": 440, "their_relaxation_afterwards_kJ_per_mol": {"the rest": -3, "the ligand": 0}}, "ceilings_on_the_rate": {"method": "A rough ceiling, as no path was searched: the equilibrium constant, times the rate at which the two products would rejoin if every collision of hard spheres 5 Å across did so, and at most kT/h. A barrier to rejoining, a change of spin or the need to line up makes the real rate lower, perhaps by powers of ten. It's the forward rate alone, in the high-pressure limit, so a small molecule at a reactor's pressure can be far slower, and a surface far faster. The rates aren't checked against measurements, and an error of 10 kJ/mol changes one 8-fold at 300 °C. The methods share their entropies, whose error can be tenfold too, and isn't in the spread.", "200 °C": {"log10_of_the_rate_per_s": {"ωB97M-V": -31.8, "PBE0-D3(BJ)": -30.9, "r²SCAN-D4": -31.3, "ωB97M(2)": -31.4, "CCSD(T)": -31.9}, "spread_across_methods_in_powers_of_ten": 1.0, "in_ωB97M-V": {"set_by": "the products' parting", "ΔH_kJ_per_mol": 440, "log10_of_the_prefactor_of_exp(−ΔH/RT)_per_s": 16.7}}, "300 °C": {"log10_of_the_rate_per_s": {"ωB97M-V": -23.4, "PBE0-D3(BJ)": -22.6, "r²SCAN-D4": -22.9, "ωB97M(2)": -23.1, "CCSD(T)": -23.4}, "spread_across_methods_in_powers_of_ten": 0.8, "in_ωB97M-V": {"set_by": "the products' parting", "ΔH_kJ_per_mol": 440, "log10_of_the_prefactor_of_exp(−ΔH/RT)_per_s": 16.7}}, "400 °C": {"log10_of_the_rate_per_s": {"ωB97M-V": -17.5, "PBE0-D3(BJ)": -16.8, "r²SCAN-D4": -17.1, "ωB97M(2)": -17.2, "CCSD(T)": -17.5}, "spread_across_methods_in_powers_of_ten": 0.7, "in_ωB97M-V": {"set_by": "the products' parting", "ΔH_kJ_per_mol": 440, "log10_of_the_prefactor_of_exp(−ΔH/RT)_per_s": 16.6}}}, "species": [{"species": "ZnCl(OH)", "name": "chloro(hydroxo)zinc", "formula": "HClOZn", "spin": "singlet", "starts_relaxed": {"by the learned potential": 24, "by DFT, until clearly higher": 3}, "in_PBE0-D3(BJ)": {"bonds_to_the_centre": [{"ligand": "Cl", "count": 1, "distances_Å": {"Zn–Cl": 2.065}, "bond_order": 0.52, "relaxed_force_constant_N_per_m": 271, "ligand's_intrinsic_charge_e": -0.67}, {"ligand": "OH", "count": 1, "distances_Å": {"Zn–O": 1.756}, "bond_order": 0.5, "relaxed_force_constant_N_per_m": 376, "ligand's_intrinsic_charge_e": -0.71}], "angles_degrees": {"Cl–Zn–O": [176]}, "centre's_charge_e": {"intrinsic": 1.38, "Bader": 1.17}, "dipole_moment_D": 1.59, "highest_filled_level_eV": -8.69, "orbital_gap_eV": 7.23, "zero_point_energy_kJ_per_mol": 36.7, "entropy_at_298_K_J_per_mol_K": 288, "strongest_harmonic_infrared_bands_[cm⁻¹,km/mol]": [[140, 20], [422, 12], [717, 112], [800, 46], [3920, 71]], "atoms_Å": "Zn 0.000 0.000 0.000; Cl -0.790 -0.528 -1.833; O 0.763 0.377 1.536; H 0.289 1.005 2.080"}}, {"species": "Zn(OH)", "name": "hydroxozinc", "formula": "HOZn", "spin": "doublet", "⟨S²⟩_in_ωB97M-V": 0.754, "starts_relaxed": {"by the learned potential": 8, "by DFT, until clearly higher": 3}, "in_PBE0-D3(BJ)": {"bonds_to_the_centre": [{"ligand": "OH", "count": 1, "distances_Å": {"Zn–O": 1.813}, "bond_order": 0.51, "relaxed_force_constant_N_per_m": 268, "ligand's_intrinsic_charge_e": -0.77}], "centre's_charge_e": {"intrinsic": 0.77, "Bader": 0.61}, "centre's_intrinsic_spin_population": 0.77, "dipole_moment_D": 1.92, "highest_filled_level_eV": -6.28, "orbital_gap_eV": 3.16, "zero_point_energy_kJ_per_mol": 31.2, "entropy_at_298_K_J_per_mol_K": 252, "strongest_harmonic_infrared_bands_[cm⁻¹,km/mol]": [[592, 68], [734, 35], [3886, 44]], "atoms_Å": "Zn 0.000 0.000 0.000; O -0.788 1.020 -1.275; H -0.180 1.627 -1.703"}}, {"species": "Cl", "name": "chlorine atom", "formula": "Cl", "smiles": "[Cl]", "spin": "doublet", "⟨S²⟩_in_ωB97M-V": 0.752}], "run_times": ["search over shapes, conformers and spins, with the learned potential OrbMol-v2, 2 runs (3 to 4 atoms): 13 to 17 s each on 4 vCPUs (AMD EPYC).", "PBE0-D3(BJ) relaxations and vibrations, in the DFT code, 3 runs (1 to 4 atoms): 5 to 54 s each on 4 vCPUs (AMD EPYC, Intel Xeon).", "single points in four functionals, with PBE0's charges and bond orders, in the DFT code, 3 runs (1 to 4 atoms): 7 to 31 s each on 4 vCPUs (AMD EPYC, Intel Xeon).", "CCSD(T) in a triple-zeta basis, and MP2 in a quadruple-zeta one, in the DFT code (4 atoms): 8 s on 8 vCPUs (AMD EPYC).", "CCSD(T) in a triple-zeta basis, and MP2 in a quadruple-zeta one, in the DFT code, 2 runs (1 to 3 atoms): 4 to 15 s each on 4 vCPUs (AMD EPYC).", "PBE0-D3(BJ) single points of the two unrelaxed fragments, in the DFT code (3 atoms): 7 s on 4 vCPUs (AMD EPYC)."]}